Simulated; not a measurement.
{"series": "The single Shockley stacking fault (4,2) on (0 0 0 1) in 6H-SiC, by biaxial strain", "what_changes": "the biaxial strain", "about": "These values are gathered from the members' own records, and the series may have further members that aren't given here. A pair of members is compared in the methods that have both. The methods disagree on it if two put it in opposite orders, each by more than any stated margin, and it's otherwise too close to tell if one is within that margin. Signs are counted likewise. A percentage is null where the mean size is within the margin. Agreement between methods doesn't show that they're right.", "quantities": [{"quantity": "the fault's energy, in mJ/m²", "methods_and_checks": [{"for": ["−2% of biaxial strain", "+2% of biaxial strain"], "about": "r²SCAN relaxed a member in the DFT code, with plane waves and PAW, and any other functional is a single point on that structure, scaled to its own volume but for HSE06 and TASK. The strain lies in the fault's plane, and the crystal is free along the normal. Against measured intrinsic, I2 and single Shockley faults in 20 semiconductors, the median error was 10% (6 mJ/m²) in r²SCAN, 11% in HSE06, 18% in PBEsol and 29% in LDA. r²SCAN missed by a factor of 1.7 to 4.6 in ZnO, where it was low, and in GaN, InN, BeO, ZnS and ZnSe, where it was high. Other stackings' energies weren't checked. The effect of strain or of carriers hasn't been checked against measurements."}, {"for": ["none"], "about": "r²SCAN relaxed a member in the DFT code, with plane waves and PAW, and any other functional is a single point on that structure, scaled to its own volume but for HSE06 and TASK. Against measured intrinsic, I2 and single Shockley faults in 20 semiconductors, the median error was 10% (6 mJ/m²) in r²SCAN, 11% in HSE06, 18% in PBEsol and 29% in LDA. r²SCAN missed by a factor of 1.7 to 4.6 in ZnO, where it was low, and in GaN, InN, BeO, ZnS and ZnSe, where it was high. Other stackings' energies weren't checked."}], "members": [{"member": "−2% of biaxial strain", "r2SCAN": 2.5, "HSE06": 2.2, "PBEsol": 3.3, "LDA": 3.2}, {"member": "none", "r2SCAN": 2.3, "HSE06": 2.0, "PBEsol": 3.0, "LDA": 3.0}, {"member": "+2% of biaxial strain", "r2SCAN": 2.1, "HSE06": 1.8, "PBEsol": 2.7, "LDA": 2.7}], "agreement": {"margin": 2.0, "all methods": {"on_each_member's_sign": {"agree": 1, "disagree": 0, "too_close_to_tell": 2}, "on_each_pair's_order": {"agree": 0, "disagree": 0, "too_close_to_tell": 3}}, "HSE06 against r2SCAN": {"on_each_member's_sign": {"agree": 1, "disagree": 0, "too_close_to_tell": 2}, "on_each_pair's_order": {"agree": 0, "disagree": 0, "too_close_to_tell": 3}, "mean_difference": -0.3, "mean_absolute_difference_as_percent_of_the_mean_size": 13.0, "mean_absolute_difference_in_changes_between_members_as_percent_of_their_mean_size": null}, "PBEsol against r2SCAN": {"on_each_member's_sign": {"agree": 3, "disagree": 0}, "on_each_pair's_order": {"agree": 0, "disagree": 0, "too_close_to_tell": 3}, "mean_difference": 0.7, "mean_absolute_difference_as_percent_of_the_mean_size": 30.4, "mean_absolute_difference_in_changes_between_members_as_percent_of_their_mean_size": null}, "LDA against r2SCAN": {"on_each_member's_sign": {"agree": 3, "disagree": 0}, "on_each_pair's_order": {"agree": 0, "disagree": 0, "too_close_to_tell": 3}, "mean_difference": 0.667, "mean_absolute_difference_as_percent_of_the_mean_size": 29.0, "mean_absolute_difference_in_changes_between_members_as_percent_of_their_mean_size": null}}}, {"quantity": "the narrowing of the gap in the repeated cell, in eV", "methods_and_checks": [{"for": ["−2% of biaxial strain", "+2% of biaxial strain"], "about": "Repeating the fault confines an edge that it doesn't bind, which lessens a narrowing or makes it negative. A lone fault has no such part. r²SCAN relaxed a member in the DFT code, with plane waves and PAW, and any other functional is a single point on that structure, scaled to its own volume but for HSE06 and TASK. Against 12 measured falls of an exciton's energy at stacking faults, HSE06's narrowing had a median error of 23% (0.03 eV). It was within 15% for six of seven faults in 4H-SiC and 78% too large for the (4,1) fault, and 31 to 52% too small in GaN, ZnO and GaAs. Other boundaries' levels weren't checked. Cells half as long again moved five narrowings by 0.02 eV (14%) on average, and more than doubled 3C-SiC's, which is polar. The effect of strain or of carriers hasn't been checked against measurements."}, {"for": ["none"], "about": "Repeating the fault confines an edge that it doesn't bind, which lessens a narrowing or makes it negative. A lone fault has no such part. r²SCAN relaxed a member in the DFT code, with plane waves and PAW, and any other functional is a single point on that structure, scaled to its own volume but for HSE06 and TASK. Against 12 measured falls of an exciton's energy at stacking faults, HSE06's narrowing had a median error of 23% (0.03 eV). It was within 15% for six of seven faults in 4H-SiC and 78% too large for the (4,1) fault, and 31 to 52% too small in GaN, ZnO and GaAs. Other boundaries' levels weren't checked. Cells half as long again moved five narrowings by 0.02 eV (14%) on average, and more than doubled 3C-SiC's, which is polar."}], "members": [{"member": "−2% of biaxial strain", "HSE06": 0.18, "r2SCAN": 0.176, "TASK": 0.185}, {"member": "none", "HSE06": 0.199, "r2SCAN": 0.194, "TASK": 0.204}, {"member": "+2% of biaxial strain", "HSE06": 0.22, "r2SCAN": 0.215, "TASK": 0.224}], "agreement": {"margin": 0.01, "all methods": {"on_each_member's_sign": {"agree": 3, "disagree": 0}, "on_each_pair's_order": {"agree": 3, "disagree": 0}}, "r2SCAN against HSE06": {"on_each_member's_sign": {"agree": 3, "disagree": 0}, "on_each_pair's_order": {"agree": 3, "disagree": 0}, "mean_difference": -0.00467, "mean_absolute_difference_as_percent_of_the_mean_size": 2.3, "mean_absolute_difference_in_changes_between_members_as_percent_of_their_mean_size": 2.5}, "TASK against HSE06": {"on_each_member's_sign": {"agree": 3, "disagree": 0}, "on_each_pair's_order": {"agree": 3, "disagree": 0}, "mean_difference": 0.00467, "mean_absolute_difference_as_percent_of_the_mean_size": 2.3, "mean_absolute_difference_in_changes_between_members_as_percent_of_their_mean_size": 2.5}}}]}